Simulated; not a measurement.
{"formula": "C6H15ON2Cl", "space_group": "P2_1", "property": "a calculation that gave no result", "of": {"calculation": "a switching path"}, "method": {"name": "a switching path, for the crystal as relaxed in r²SCAN+rVV10", "program": "The DFT code for the ground state"}, "notes": ["The remaining notes are on the crystal's structure and ground state.", "In a crystal of molecules, the gap in r²SCAN+rVV10 was typically 35 to 45% narrower than by G₀W₀ in our tests."], "structure": {"cell": {"a": 7.607, "b": 4.76, "c": 12.148, "beta": 95.32}, "sites": [["C", "2a", 0.0429, -0.0296, 0.3644], ["C", "2a", 0.0747, 0.6515, 0.8225], ["C", "2a", 0.0779, 1, 0.1312], ["C", "2a", 0.1218, 0.5053, 0.7163], ["C", "2a", 0.2681, 0.6646, 0.6641], ["C", "2a", 0.3591, 0.4878, 0.5817], ["H", "2a", 0.0085, 0.8823, 0.4425], ["H", "2a", 0.041, 0.8719, 0.8071], ["H", "2a", 0.1068, 0.1735, 0.3821], ["H", "2a", 0.1407, 0.8315, 0.3324], ["H", "2a", 0.1729, 0.297, 0.7411], ["H", "2a", 0.183, 0.6723, 0.9872], ["H", "2a", 0.2116, 0.8556, 0.6243], ["H", "2a", 0.2681, 0.4189, 0.5121], ["H", "2a", 0.242, 0.3433, 0.1516], ["H", "2a", 0.2972, 0.4585, 0.9079], ["H", "2a", 0.3155, 0.8078, 0.8979], ["H", "2a", 0.3388, 0.0312, 0.1127], ["H", "2a", 0.3684, 0.7367, 0.728], ["H", "2a", 0.418, 0.3015, 0.6228], ["H", "2a", 0.4643, 0.6067, 0.5478], ["O", "2a", 0.056, 0.7544, 0.0974], ["N", "2a", 0.2268, 0.6455, 0.9092], ["N", "2a", 0.2296, 0.137, 0.1324], ["Cl", "2a", 0.4832, 0.1423, 0.8733]], "relaxed_in": "r²SCAN+rVV10", "starting_structure": "a measured one from the Crystallography Open Database"}, "ground_state": {"method": "r²SCAN+rVV10", "program": "dft", "energy_above_hull_meV_per_atom": 74, "magnetic_order": "none"}, "notes_on_the_results": {"notes": ["The polarisation would be the change from a reference, a non-polar structure halfway to the reversed crystal, and each near one that DFT was given couldn't be relaxed, or changed too far as it relaxed. The search went on to far references, which take a large shear, or a shift of over 1.2 Å for some atom or 0.56 Å as a root mean square, but any that DFT was given couldn't be relaxed, or changed too far as it relaxed. Of six far references that were found, DFT was given only the nearest two.", "The remaining notes are on the crystal's structure and ground state.", "Its volume ends 6% smaller than in the measured structure from which it began. The calculation leaves out thermal and zero-point expansion."]}, "run_times": {"this_calculation": ["r²SCAN+rVV10 relaxation, 13 runs (50 atoms): from 7 s (24 k-points, 2 steps) to 49 s (24 k-points, 28 steps) on 16 vCPUs (Intel Xeon), summing to 5.3 min.", "The learned potential PET-OMat, screening of polarisation-switching paths (50 atoms, 6 paths): 4.0 min on 4 vCPUs (AMD EPYC).", "Together these used 1.7 vCPU-hours."]}}